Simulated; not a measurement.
{"formula": "PbSe", "space_group": "Pm-3m", "property": "lattice thermal conductivity", "of": {"temperature_K": 300}, "method": {"name": "harmonic phonons by finite displacements in r²SCAN+rVV10", "program": "Our DFT code for the forces and phonopy 4.13 for the interpolation, with our own scripts for the force constants and sums", "known_error": "In our tests of r²SCAN, 11 of 136 crystals with a measured structure had an imaginary mode, and in 7 crystals whose lowest mode was at 20i to 73i cm⁻¹, VASP's lay within 9 cm⁻¹ of it."}, "notes": ["The electrons are smeared by 0.15 eV, which weakens any anomaly that comes from the Fermi surface.", "In a metal an imaginary mode can depend on the functional: in our test on a compound without moments, one of about 70i cm⁻¹ in r²SCAN was a real 75 in PBEsol.", "The k-points can move a metal's low modes far: in our tests a denser mesh raised one by half in one metal, and made a large imaginary one real in another.", "The vibrations are calculated without spin–orbit coupling, which can shift them with such heavy atoms."], "caution": "Some of these results are doubtful; see the notes after them.", "structure": {"cell": {"a": 3.739}, "sites": [["Pb", "1a", 0, 0, 0], ["Se", "1b", 0.5, 0.5, 0.5]], "relaxed_in": "r²SCAN+rVV10", "starting_structure": "a calculated one from the Materials Project"}, "values": {"conductivity_W_per_m_K": null}, "ground_state": {"method": "r²SCAN+rVV10", "program": "our DFT code", "energy_above_hull_meV_per_atom": 238, "magnetic_order": "none"}, "notes_on_the_results": {"notes": ["No conductivity was calculated, since the Boltzmann equation needs every phonon to be real.", "The imaginary modes weren't calculated again with more k-points, although too few can make one where the bands are steep.", "There are imaginary modes at 3 of the 5 wavevectors that were calculated. The lowest calculated mode is 96i cm⁻¹ at M. It has 100% of its kinetic energy on Se. Se moves furthest. So the crystal, as calculated, would distort at 0 K, unless zero-point motion prevents it. Heat can make such a structure stable, which harmonic phonons can't show.", "The remaining notes are on the crystal's structure and ground state.", "The crystal lies 238 meV per atom above another structure of this formula, a measured one (COD 9011360) in space group Fm-3m.", "Spin–orbit coupling takes the ground state's density of states at the Fermi level from 0.31 to 0.41 per eV per atom."]}, "run_times": {"this_property": ["Our DFT code, r²SCAN+rVV10 single point (2 atoms, 5,488 k-points): 9 s on 4 vCPUs (AMD EPYC).", "Our DFT code, r²SCAN+rVV10 single point, 6 runs: from 22 s (2 atoms, 5,488 k-points) to 69 s (8 atoms, 1,372 k-points) on 16 vCPUs (AMD EPYC), summing to 3.7 min.", "phonopy, phonon spectrum and thermal properties from given force constants (2 atoms): 2 s on 4 vCPUs (AMD EPYC).", "phonopy, phonon density of states from given force constants (2 atoms): 2 s on 4 vCPUs (AMD EPYC).", "Together these used 60 vCPU-minutes."]}}